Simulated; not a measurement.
{"material": "amorphous SiO₂/largely crystalline HfO₂ with an oxide layer of 50% Be and 50% Nb", "family": "dipole layers between amorphous silica and largely crystalline hafnia", "design": {"dopant": "Nb", "codopant": "Be", "share": 50}, "added_cations_1e14_per_cm2": {"Be": 3.63, "Nb": 3.63}, "method": "Learned potentials made this structure. NEP89 quenched the two films, and PET-MAD relaxed them, and then, with every mass set to 25 u, melted the middle of the stack at 5000 K, held it at 3200 K for 4.5 ps, cooled it to 1400 K in 9 ps and then to 100 K, and relaxed it. r²SCAN at 500 eV (PAW, Γ point, dipole correction) then relaxed it for up to 12 steps, towards 0.12 eV/Å. Atoms tagged 0 stayed where the potentials put them, and those tagged 2 moved as one body. The undoped stacks' and crystalline oxides' values were calculated beforehand in the DFT code, with the same PAW files. A threshold shift is the vacuum step of a blank, which is the same stack with a layer of HfO₂, less this stack's.", "check_against_measurements": "This method missed its check: for six elements, differences between mean shifts were 0.32 V off, where 0.25 was allowed and predicting no change gives 0.44. That supports a large change's direction, and not its size. The other quantities are unchecked. No measured shift was compared for Be. No measured shift was compared for Nb.", "limits": "There is no silicon channel, gate metal or fixed charge, and the layer was put at the interface by hand. The potentials have no explicit long-range electrostatics. PET-MAD's energies favour large dipoles more than r²SCAN's do, so it probably exaggerates differences between layers. The slab's free faces can set its gap. The melt's height is fixed by an assumed volume for each oxide, which the added thickness mostly repeats.", "note": "This is one small glass. Its step scatters from glass to glass by 0.6 to 1.2 V, depending on the layer, so only the mean of many is a prediction. A state's shares are as the DFT code divides it among the atoms, and another division would give other shares.", "zero_of_the_shifts": "The blank only adds HfO₂ to HfO₂, which should shift nothing, yet its vacuum step lies 0.26 ± 0.05 V from that of the stack with no layer, for an unknown cause. So the zero of these shifts is unsure by about that much, and those from the blank were mostly more negative than the measured ones. This layer's mean shift is negative from the blank and positive from the stack with no layer, so the calculation doesn't show which way it moves a threshold.", "threshold_shift_of_all_cells_V": {"mean": -0.103, "standard_error": 0.074, "cells": 126, "mean_from_the_stack_with_no_layer": 0.166}, "r2SCAN": {"vacuum_step_hafnia_less_silica_eV": 1.167, "slab_gap_eV": 2.392, "highest_filled_state_shares": {"O": 0.95, "Si": 0.0, "Hf": 0.05, "Nb": 0.0, "Be": 0.0}, "lowest_empty_state_shares": {"O": 0.57, "Si": 0.42, "Hf": 0.0, "Nb": 0.0, "Be": 0.0}, "threshold_shift_V": -2.556, "largest_force_left_eV_per_angstrom": 0.075, "dopants": {"Be": {"effective_coordination_number": 3.07, "oxygen_bond_angstrom": 1.56, "share_of_its_oxygens_on_Si": 0.33, "share_of_its_oxygens_on_Hf": 0.42}, "Nb": {"effective_coordination_number": 4.78, "oxygen_bond_angstrom": 1.926, "share_of_its_oxygens_on_Si": 0.21, "share_of_its_oxygens_on_Hf": 0.63}}, "Si_O_Si_bridges": 42, "oxygens_on_one_Si": 11, "O_O_bonds": 0}, "structure_from_the_learned_potentials": {"cell_angstrom": [10.5, 10.5, 29.0], "elements": "O O O Si O O Si Si O O O O O O Si O O Si Si O O O Si O O Si Si Si Si O O O Si Si O O O O O O O O O Si O Si O O O O O O Si Si Si O Si O Si O Si O O Si O Si Si O O O O O O O Hf O O O Hf O O O Hf O O O O Hf Hf Hf O Hf Hf Hf O Hf Hf O Hf O Hf Hf O O O Hf Hf O O O O O Hf O O O Hf O O O Hf Hf O Hf O Hf Hf O O O O O O O O O Hf O O O O O O O Nb Nb O O O Be O Be Be O O O Be Nb Nb O O O O O O O", "tags": "0010101110110011100001100000111101010111100011001100110001111111000011002121222112111212221121211121112122122111121222122221211111122211222212121111111111111111111111", "positions_angstrom": [[1.993, 1.491, 9.05], [4.124, 2.274, 7.653], [2.695, 7.446, 12.101], [9.264, 4.665, 6.128], [8.042, 8.891, 12.609], [5.684, 2.677, 5.621], [4.896, 9.795, 9.734], [2.577, 3.573, 11.368], [7.755, 1.849, 15.573], [8.797, 4.752, 7.683], [4.362, 9.002, 15.165], [0.47, 5.69, 9.674], [2.145, 7.383, 8.113], [10.11, 0.345, 8.805], [6.342, 5.61, 10.854], [6.388, 10.406, 14.188], [0.974, 3.555, 10.99], [0.971, 0.713, 8.042], [4.201, 2.12, 6.047], [4.209, 0.537, 5.685], [8.827, 8.846, 6.138], [2.786, 2.114, 11.989], [8.961, 9.826, 9.056], [0.707, 1.694, 6.759], [6.186, 9.282, 6.117], [2.077, 8.446, 6.88], [9.853, 7.606, 6.448], [4.667, 9.713, 6.506], [3.279, 0.61, 11.91], [5.175, 8.371, 12.562], [6.377, 4.777, 12.22], [6.754, 4.675, 9.538], [0.854, 7.152, 9.077], [6.46, 4.195, 13.733], [7.365, 2.613, 7.752], [4.847, 6.258, 10.851], [4.688, 10.034, 8.094], [3.988, 8.52, 10.135], [9.442, 5.002, 11.783], [0.959, 8.242, 10.223], [2.062, 10.057, 11.63], [10.065, 7.369, 8.074], [2.804, 2.816, 5.474], [7.881, 3.848, 8.67], [4.342, 0.52, 10.634], [6.513, 1.47, 14.701], [1.689, 9.894, 7.485], [1.978, 3.761, 7.751], [6.487, 2.586, 13.488], [7.313, 6.926, 10.869], [3.549, 8.567, 6.205], [7.71, 10.076, 8.141], [4.22, 7.614, 11.459], [10.254, 4.445, 10.471], [2.926, 2.761, 8.62], [8.186, 3.61, 5.455], [1.425, 3.113, 6.366], [6.406, 9.413, 10.31], [5.595, 8.976, 14.078], [5.117, 1.834, 15.541], [7.499, 8.506, 11.173], [9.121, 3.498, 9.72], [3.399, 3.555, 9.927], [1.453, 8.57, 11.743], [9.304, 6.249, 5.712], [7.235, 2.443, 6.13], [7.643, 9.903, 6.531], [7.726, 0.898, 5.839], [8.883, 8.906, 10.276], [3.042, 4.738, 12.324], [0.268, 4.088, 5.795], [0.856, 7.983, 5.896], [8.196, 4.785, 23.492], [9.239, 8.156, 19.904], [1.652, 3.032, 23.116], [5.383, 4.606, 14.906], [8.194, 1.286, 23.488], [0.18, 10.034, 21.731], [9.567, 8.283, 22.018], [4.387, 1.377, 19.969], [2.163, 1.998, 14.851], [0.178, 3.035, 21.729], [5.358, 10.186, 19.322], [3.898, 4.664, 19.845], [9.316, 4.735, 19.924], [2.903, 10.04, 21.533], [1.412, 6.294, 19.044], [1.653, 10.033, 23.118], [1.653, 6.532, 23.112], [6.903, 6.533, 23.12], [0.981, 5.739, 13.547], [3.036, 2.776, 19.399], [4.319, 8.285, 22.015], [2.386, 9.613, 18.071], [2.947, 8.285, 23.484], [8.534, 9.992, 19.325], [7.732, 6.751, 19.362], [8.599, 8.704, 16.438], [6.9, 3.033, 23.117], [6.823, 5.005, 19.626], [0.187, 1.572, 18.376], [3.431, 0.649, 15.281], [0.504, 1.284, 23.544], [4.084, 8.362, 19.823], [2.947, 4.783, 23.483], [9.566, 1.283, 22.017], [4.573, 7.07, 16.095], [5.756, 8.287, 23.545], [5.429, 3.032, 21.727], [0.656, 8.136, 16.213], [9.495, 1.289, 19.939], [6.278, 3.337, 17.775], [7.689, 3.246, 19.401], [2.905, 6.535, 21.529], [4.244, 10.342, 17.698], [5.431, 6.535, 21.73], [4.314, 1.283, 22.017], [0.506, 4.786, 23.542], [3.007, 6.503, 14.704], [8.155, 10.034, 21.534], [6.902, 10.034, 23.117], [9.565, 4.784, 22.017], [8.197, 8.283, 23.49], [3.324, 6.484, 19.204], [0.506, 8.281, 23.543], [0.04, 5.054, 18.383], [7.899, 6.971, 15.999], [8.83, 0.46, 17.504], [0.97, 5.197, 16.506], [2.037, 0.996, 18.982], [4.115, 5.375, 17.247], [8.153, 6.534, 21.534], [0.181, 6.533, 21.723], [5.755, 4.783, 23.542], [10.444, 1.552, 16.257], [6.306, 6.854, 17.217], [4.318, 4.783, 22.013], [5.753, 1.283, 23.543], [2.9, 3.029, 21.53], [2.946, 1.285, 23.493], [1.128, 3.375, 18.824], [8.151, 3.037, 21.533], [6.86, 8.727, 19.197], [5.433, 10.034, 21.724], [1.139, 6.587, 15.372], [4.913, 3.698, 16.692], [0.261, 8.401, 12.752], [1.896, 10.233, 16.28], [8.865, 6.21, 17.723], [2.54, 5.868, 13.193], [0.301, 9.867, 18.299], [8.753, 1.895, 16.68], [9.479, 9.126, 13.217], [3.226, 7.744, 17.445], [6.349, 7.646, 14.734], [9.795, 10.042, 14.443], [0.712, 2.271, 15.071], [10.108, 9.89, 16.233], [9.709, 4.876, 13.654], [3.529, 2.75, 17.427], [6.951, 0.943, 19.359], [9.072, 3.065, 17.876], [9.634, 6.432, 14.912], [10.302, 3.296, 14.243], [3.856, 0.233, 13.357], [7.838, 4.883, 14.326]]}, "structure_after_r2SCAN": {"cell_angstrom": [10.5, 10.5, 29.0], "elements": "O O O Si O O Si Si O O O O O O Si O O Si Si O O O Si O O Si Si Si Si O O O Si Si O O O O O O O O O Si O Si O O O O O O Si Si Si O Si O Si O Si O O Si O Si Si O O O O O O O Hf O O O Hf O O O Hf O O O O Hf Hf Hf O Hf Hf Hf O Hf Hf O Hf O Hf Hf O O O Hf Hf O O O O O Hf O O O Hf O O O Hf Hf O Hf O Hf Hf O O O O O O O O O Hf O O O O O O O Nb Nb O O O Be O Be Be O O O Be Nb Nb O O O O O O O", "tags": "0010101110110011100001100000111101010111100011001100110001111111000011002121222112111212221121211121112122122111121222122221211111122211222212121111111111111111111111", "positions_angstrom": [[1.993, 1.491, 9.05], [4.124, 2.274, 7.653], [2.59, 7.335, 11.957], [9.264, 4.665, 6.128], [7.956, 8.638, 12.558], [5.684, 2.677, 5.621], [4.847, 9.718, 9.729], [2.571, 3.451, 11.363], [7.642, 1.665, 15.28], [8.797, 4.752, 7.683], [4.201, 8.758, 15.082], [0.489, 5.684, 9.676], [2.145, 7.383, 8.113], [10.11, 0.345, 8.805], [6.24, 5.508, 10.781], [6.287, 10.134, 14.074], [0.982, 3.506, 10.933], [0.971, 0.713, 8.042], [4.201, 2.12, 6.047], [4.209, 0.537, 5.685], [8.827, 8.846, 6.138], [2.736, 1.992, 11.975], [8.941, 9.85, 9.087], [0.707, 1.694, 6.759], [6.186, 9.282, 6.117], [2.077, 8.446, 6.88], [9.853, 7.606, 6.448], [4.667, 9.713, 6.506], [3.23, 0.484, 11.961], [5.056, 8.206, 12.45], [6.261, 4.622, 12.106], [6.694, 4.604, 9.468], [0.854, 7.152, 9.077], [6.321, 3.922, 13.574], [7.365, 2.613, 7.752], [4.747, 6.136, 10.722], [4.688, 10.034, 8.094], [3.942, 8.42, 10.026], [9.396, 4.918, 11.726], [0.9, 8.292, 10.163], [1.983, 9.974, 11.664], [10.065, 7.369, 8.074], [2.804, 2.816, 5.474], [7.881, 3.848, 8.67], [4.292, 0.396, 10.676], [6.352, 1.221, 14.507], [1.689, 9.894, 7.485], [1.978, 3.761, 7.751], [6.266, 2.321, 13.264], [7.224, 6.811, 10.741], [3.549, 8.567, 6.205], [7.71, 10.076, 8.141], [4.104, 7.483, 11.343], [10.265, 4.416, 10.445], [2.926, 2.761, 8.62], [8.186, 3.61, 5.455], [1.425, 3.113, 6.366], [6.358, 9.321, 10.266], [5.429, 8.748, 13.993], [5.002, 1.548, 15.408], [7.431, 8.373, 11.099], [9.138, 3.473, 9.674], [3.426, 3.49, 9.943], [1.386, 8.483, 11.714], [9.304, 6.249, 5.712], [7.235, 2.443, 6.13], [7.643, 9.903, 6.531], [7.726, 0.898, 5.839], [8.827, 8.864, 10.251], [3.072, 4.591, 12.323], [0.268, 4.088, 5.795], [0.856, 7.983, 5.896], [7.785, 4.461, 23.258], [8.852, 7.83, 19.647], [1.241, 2.708, 22.882], [5.237, 4.312, 14.735], [7.783, 0.961, 23.253], [-0.231, 9.709, 21.496], [9.156, 7.958, 21.783], [4.048, 1.063, 19.745], [2.038, 1.704, 14.799], [-0.233, 2.71, 21.494], [5.03, 9.9, 19.114], [3.54, 4.349, 19.62], [8.979, 4.386, 19.698], [2.492, 9.716, 21.298], [1.055, 5.984, 18.809], [1.242, 9.709, 22.884], [1.242, 6.207, 22.878], [6.492, 6.208, 22.886], [0.896, 5.495, 13.499], [2.731, 2.479, 19.172], [3.908, 7.961, 21.78], [2.046, 9.268, 17.984], [2.536, 7.961, 23.25], [8.179, 9.673, 19.075], [7.354, 6.431, 19.102], [8.375, 8.401, 16.293], [6.488, 2.708, 22.882], [6.498, 4.668, 19.407], [-0.114, 1.278, 18.226], [3.269, 0.357, 15.362], [0.093, 0.96, 23.31], [3.63, 8.091, 19.558], [2.536, 4.458, 23.248], [9.155, 0.959, 21.782], [4.394, 6.816, 15.998], [5.344, 7.962, 23.31], [5.018, 2.708, 21.492], [0.385, 7.83, 16.137], [9.093, 0.998, 19.708], [6.07, 3.036, 17.53], [7.403, 2.932, 19.176], [2.494, 6.21, 21.294], [3.895, 10.04, 17.47], [5.02, 6.21, 21.496], [3.903, 0.958, 21.782], [0.095, 4.462, 23.308], [2.893, 6.254, 14.619], [7.743, 9.709, 21.299], [6.491, 9.709, 22.882], [9.154, 4.459, 21.783], [7.786, 7.959, 23.256], [2.951, 6.166, 19.006], [0.095, 7.956, 23.309], [-0.296, 4.699, 18.169], [7.721, 6.677, 15.821], [8.565, 0.194, 17.262], [0.749, 4.838, 16.328], [1.734, 0.686, 18.773], [3.932, 5.083, 17.082], [7.742, 6.209, 21.3], [-0.23, 6.208, 21.488], [5.343, 4.459, 23.307], [10.262, 1.283, 16.11], [6.129, 6.587, 17.103], [3.907, 4.459, 21.778], [5.342, 0.958, 23.309], [2.489, 2.704, 21.295], [2.534, 0.96, 23.258], [0.837, 3.064, 18.64], [7.74, 2.712, 21.298], [6.484, 8.43, 18.989], [5.022, 9.71, 21.49], [1.015, 6.321, 15.341], [4.69, 3.402, 16.482], [0.18, 8.208, 12.678], [1.613, 9.888, 16.156], [8.579, 5.851, 17.509], [2.447, 5.586, 13.237], [-0.021, 9.565, 18.17], [8.574, 1.641, 16.445], [9.379, 8.876, 13.135], [2.877, 7.386, 17.212], [6.147, 7.372, 14.603], [9.621, 9.825, 14.314], [0.584, 1.977, 14.957], [9.896, 9.62, 16.096], [9.611, 4.615, 13.588], [3.314, 2.407, 17.209], [6.608, 0.622, 19.066], [8.827, 2.792, 17.639], [9.495, 6.172, 14.788], [10.242, 3.012, 14.067], [3.796, 0.06, 13.385], [7.723, 4.548, 14.179]]}, "run_times": ["melt and quench of 2 cells with the learned potential PET-MAD, 64 runs (166 atoms): 3,505 to 8,430 s each on 4 vCPUs (AMD EPYC).", "r²SCAN relaxation, 128 runs (166 atoms): 115 to 928 s each on 16 vCPUs (AMD EPYC, Intel Xeon).", "HSE06 single point, 4 runs (166 atoms): 408 to 660 s each on 16 vCPUs (AMD EPYC, Intel Xeon)."]}